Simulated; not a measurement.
{"property": "core-level binding energies and their shifts (XPS)", "surface": "α-cristobalite SiO₂(101) with 4.9 single silanols per nm²", "species": "SiMe3(OEt) (ethoxytrimethylsilane), adsorbed whole. No atom of it is within bonding distance of the surface. It accepts 1 hydrogen bond.", "structure_from": "r²SCAN+rVV10 in our DFT code relaxed it, after a search with a learned potential. It's the lowest structure found in which the adsorbate stays whole, and its reactions, which may lead lower, weren't searched for. In that functional it lies at -0.87 eV from the clean slab and the free adsorbate.", "series": ["Core levels after adsorption of trimethylsilyl compounds, Me3SiX, on α-cristobalite SiO₂(101) with 4.9 single silanols per nm², changing the group X", "Core levels after adsorption of SiMe3(OEt) on hydroxylated crystalline oxides, changing the oxide", "Core levels after adsorption of SiMe3(OEt) on the metals, nitrides and oxides that meet in selective deposition, changing the surface"], "slab": "The slab was cut from the bulk crystal, with two sheets of tetrahedra. Its lowest layers are held at the bulk's places, and their cut bonds are capped with H. Its top was annealed with the learned potential PET-MAD-S 1.6, and r²SCAN+rVV10 then chose among several forms. Here its cell has 65 O, 33 Si, 30 H and 5 C in all, on 1.63 nm², which makes 0.61 of the added species per nm².", "definition": "A binding energy is the energy that takes one electron out of that atom's core shell, with the other electrons relaxed and the nuclei held, as in the main line of an X-ray photoelectron spectrum (XPS). It counts from the clean face's vacuum level, with the substrate's own lines held where they are on the clean face, as spectra are aligned in practice. A measured spectrum counts from the sample's Fermi level, and so lies several eV lower, so it's the distances between the lines here, the substrate's included, that compare with one. A shift is this line less the other, so that a positive one is a higher binding energy. Its initial-state part is the change in the depth of the shell's Kohn–Sham level without a hole, and its final-state part is the rest, which is negative where the hole is better screened. Satellites, multiplets and vibrations are left out.", "method": "Plane-wave PAW DFT in VASP 6.6.1, in r²SCAN, HSE06 and PBEsol, all on that one structure, with a cutoff of 450 eV, real-space projectors, Gaussian smearing of 0.05 eV, the Γ point, and the Coulomb kernel cut off across the vacuum. The PAW files are O, Si_GW, H and C. Each energy is the difference of two self-consistent total energies, with and without the hole (ΔSCF). The hole is spherical and has no spin, and the rest of the core is frozen. The runs have no spin. The electron leaves the slab. Our own classical correction turns the thin slab, with a hole in every cell, into a thick solid with one hole. It treats the hole as a charge in a layered dielectric (after Komsa and Pasquarello, Phys. Rev. Lett. 110, 095505, 2013), whose permittivity is the slab's own answer to a field in r²SCAN. With a hole the bands' fillings are held, with few or no empty bands, so VASP's warnings of too few bands and of their order are expected. The energy is minimised until a step gains under 3 meV, or for at most 16 steps (twice, if those still gain over 30), in PBEsol from the ground state's orbitals, and then in each other functional from the last one's. That aims at the state which grows out of the ground state, though where the hole pulls an empty level down, electrons can drift into it. Charges are Bader's, from critic2, and count the hole's own. They're only a rough guide to a shift, since a hole makes its atom's basin swell, and the border between two atoms of one element moves easily. So a species' gain of Bader electrons overstates what the hole draws from the slab, most of all where its atom is bonded to the surface. A bond here is a distance within about 0.4 Å of the sum of two covalent radii.", "scale": "The calculation gives only differences, so each functional is made to match one measured line of each element, which no shift depends on: Si 2p3/2 at 107.1 eV in SiH4 gas (our estimate from the 107.3 eV that Ozaki et al., 2016 give for Si 2p, which we take for the doublet's centre); O 1s at 539.9 eV in H2O gas (as given by Ozaki et al., 2016); C 1s at 290.84 eV in CH4 gas (as given by Wang and Chong, 2025).", "known_errors": "Our lab check was on OH, water and small molecules on oxides, half of them on TiO₂. r²SCAN missed 14 measured shifts between two lines of one element in one sample by 0.30 eV on average, or 11% of their mean size (HSE06 by 0.31 eV and PBEsol by 0.29 eV), and by 1.1 at most, and had the right sign in 14 of the 14 of 0.2 eV or more. It missed 4 distances between lines of unlike elements by 0.34 eV on average, or 0.16% (HSE06 by 0.26 eV and PBEsol by 0.53 eV), and by 0.5 at most. That met our own marks. It had no case like this one, with such a species on this sort of substrate, so these values' errors may be larger. On the molecules by which we chose the PAW files, r²SCAN's shifts differed on average from those of all-electron PySCF, whose whole core relaxes, by 0.18 eV for Si (7%; 6 molecules; 0.11 eV in the final-state part alone), 0.03 eV for O (2%; 8 molecules; 0.05 eV in the final-state part alone) and 0.05 eV for C (1%; 10 molecules; 0.03 eV in the final-state part alone). In tests on a few insulators and semiconductors, a line moved by 0.03 eV on average and 0.16 at most with the holes twice as far apart, at the same coverage (21 holes, in PBEsol); by 0.03 eV on average and 0.10 at most with a thicker slab (9 holes, in PBEsol); by 0.01 eV on average and 0.08 at most with a finer k-mesh (15 holes, in PBEsol); by 0.03 eV on average and 0.13 at most with a cutoff of 600 eV and exact projectors (9 holes, in r²SCAN). Between our thin slabs of one compound, the distance of the substrate's own lines from each other varies by up to about 0.4 eV (0.7 in SrTiO₃). No shift of a surface species from a free molecule was checked against measurements, and such a one also has the error of the face's vacuum level. The lines are for this coverage, and include the field of the species in the other cells. In three PBEsol tests outside metals, a quarter of the coverage moved a line by 0.14 to 0.37 eV, or 14 to 27% of the species' change to the vacuum level. A line also depends on its structure: bonds 0.02 Å shorter moved one molecule's Hf 4f by 0.22 eV.", "substrate": {"about": "Its own lines are of a hole on one atom near the clean slab's middle, which is only 4 Å under its outermost atoms, moved by their initial-state shifts to the mean of that element's atoms there.", "binding_energy_eV": {"Si 2p3/2": {"r²SCAN": 108.64, "HSE06": 108.69, "PBEsol": 108.4}, "O 1s": {"r²SCAN": 537.97, "HSE06": 537.95, "PBEsol": 537.94}}, "electronic_permittivity_in_the_slab's_middle_in_r²SCAN": 2.2, "change_of_the_vacuum_level_from_the_clean_face's_in_r²SCAN_eV": -0.41}, "lines": [{"line": "Si 2p3/2", "atom": "Si1", "which_is": "Si in SiMe3(OEt) (which has no bond to the surface), bonded to O and 3 C", "atoms_like_it_with_itself": 1, "bond_lengths_ang": {"O": [1.68], "C": [1.86, 1.86, 1.86]}, "height_over_the_clean_face's_outermost_heavy_atom_ang": 2.3, "binding_energy_eV": {"r²SCAN": 106.41, "HSE06": 106.43, "PBEsol": 106.35}, "shifts": [{"from": "the substrate's own line", "eV": {"r²SCAN": -2.23, "HSE06": -2.26, "PBEsol": -2.05}, "initial-state_part_in_r²SCAN_eV": -1.92, "final-state_part_in_r²SCAN_eV": -0.31}, {"from": "free SiMe3(OEt)'s Si bonded to O and 3 C", "eV": {"r²SCAN": 0.17, "HSE06": 0.16, "PBEsol": 0.12}, "initial-state_part_in_r²SCAN_eV": 0.77, "final-state_part_in_r²SCAN_eV": -0.6}], "in_r²SCAN": {"bader_charge_without_and_with_the_hole_e": [2.9, 2.16], "species'_gain_of_bader_electrons_with_the_hole": 0.05, "correction_for_the_hole's_images_already_included_eV": 2.31}}, {"line": "O 1s", "atom": "O2", "which_is": "O in SiMe3(OEt) (which has no bond to the surface), bonded to C and Si", "atoms_like_it_with_itself": 1, "bond_lengths_ang": {"C": [1.44], "Si": [1.68]}, "hydrogen_bonds": ["accepted from O, 1.61 Å from the H"], "height_over_the_clean_face's_outermost_heavy_atom_ang": 1.7, "binding_energy_eV": {"r²SCAN": 537.76, "HSE06": 537.71, "PBEsol": 537.82}, "shifts": [{"from": "the substrate's own line", "eV": {"r²SCAN": -0.22, "HSE06": -0.24, "PBEsol": -0.12}, "initial-state_part_in_r²SCAN_eV": -0.07, "final-state_part_in_r²SCAN_eV": -0.15}, {"from": "free SiMe3(OEt)'s O bonded to C and Si", "eV": {"r²SCAN": 0.42, "HSE06": 0.41, "PBEsol": 0.39}, "initial-state_part_in_r²SCAN_eV": 1.17, "final-state_part_in_r²SCAN_eV": -0.75}], "in_r²SCAN": {"bader_charge_without_and_with_the_hole_e": [-1.39, -0.8], "species'_gain_of_bader_electrons_with_the_hole": 0.08, "correction_for_the_hole's_images_already_included_eV": 2.27}}, {"line": "C 1s", "atom": "C3", "which_is": "C in SiMe3(OEt) (which has no bond to the surface), bonded to 3 H and Si", "atoms_like_it_with_itself": 3, "bond_lengths_ang": {"H": [1.09, 1.09, 1.09], "Si": [1.86]}, "height_over_the_clean_face's_outermost_heavy_atom_ang": 1.9, "binding_energy_eV": {"r²SCAN": 289.69, "HSE06": 289.7, "PBEsol": 289.7}, "shifts": [{"from": "free SiMe3(OEt)'s C bonded to 3 H and Si", "eV": {"r²SCAN": -0.08, "HSE06": -0.09, "PBEsol": -0.12}, "initial-state_part_in_r²SCAN_eV": 0.55, "final-state_part_in_r²SCAN_eV": -0.63}], "in_r²SCAN": {"bader_charge_without_and_with_the_hole_e": [-0.77, -1.44], "species'_gain_of_bader_electrons_with_the_hole": 0.04, "range_of_the_like_atoms'_initial-state_shifts_from_this_one_eV": [-0.08, 0.11], "correction_for_the_hole's_images_already_included_eV": 2.28}}, {"line": "C 1s", "atom": "C4", "which_is": "C in SiMe3(OEt) (which has no bond to the surface), bonded to 2 H, O and C", "atoms_like_it_with_itself": 1, "bond_lengths_ang": {"H": [1.09, 1.1], "O": [1.44], "C": [1.51]}, "height_over_the_clean_face's_outermost_heavy_atom_ang": 1.8, "binding_energy_eV": {"r²SCAN": 292.08, "HSE06": 292.11, "PBEsol": 292.01}, "shifts": [{"from": "free SiMe3(OEt)'s C bonded to 2 H, O and C", "eV": {"r²SCAN": 0.04, "HSE06": 0.05, "PBEsol": 0.0}, "initial-state_part_in_r²SCAN_eV": 0.71, "final-state_part_in_r²SCAN_eV": -0.67}], "in_r²SCAN": {"bader_charge_without_and_with_the_hole_e": [0.52, -0.59], "species'_gain_of_bader_electrons_with_the_hole": 0.05, "correction_for_the_hole's_images_already_included_eV": 2.28}}, {"line": "C 1s", "atom": "C5", "which_is": "C in SiMe3(OEt) (which has no bond to the surface), bonded to 3 H and C", "atoms_like_it_with_itself": 1, "bond_lengths_ang": {"H": [1.09, 1.09, 1.09], "C": [1.51]}, "height_over_the_clean_face's_outermost_heavy_atom_ang": 2.7, "binding_energy_eV": {"r²SCAN": 290.5, "HSE06": 290.5, "PBEsol": 290.47}, "shifts": [{"from": "free SiMe3(OEt)'s C bonded to 3 H and C", "eV": {"r²SCAN": -0.02, "HSE06": -0.02, "PBEsol": -0.06}, "initial-state_part_in_r²SCAN_eV": 0.59, "final-state_part_in_r²SCAN_eV": -0.61}], "in_r²SCAN": {"bader_charge_without_and_with_the_hole_e": [-0.01, -1.11], "species'_gain_of_bader_electrons_with_the_hole": 0.04, "correction_for_the_hole's_images_already_included_eV": 2.34}}], "agreement_of_the_functionals": {"shifts_whose_sign_they_agree_on": 4, "shifts_whose_sign_they_disagree_on": 0, "other_shifts_within_0.1_eV_of_zero_in_one_or_more": 3, "their_mean_span": "0.08 eV, or 17% of the shifts' mean size"}, "clean_face's_top_atoms'_binding_energies_in_r²SCAN_eV": ["O bonded to H and Si, 0.3 Å deep: 538.52", "Si bonded to 4 O, 1.4 Å deep: 108.74", "O bonded to 2 Si, 1.3 Å deep: 538.13", "Si bonded to 4 O, 1.8 Å deep: 108.64", "O bonded to 2 Si, 1.9 Å deep: 538.04", "Si bonded to 4 O, 2.3 Å deep: 108.73", "O bonded to 2 Si, 2.9 Å deep: 537.98", "Si bonded to 4 O, 2.9 Å deep: 108.63"], "structure": {"about": "In Å, with z along the outward normal. The atoms with lines are numbered, and the rest of the species and the slab's nearest atoms follow.", "cell_ang": [[12.857, 0.0, 0.0], [-2.052, 12.692, 0.0], [0.0, 0.0, 23.0]], "atoms": ["Si1 0.00 0.00 0.00", "O2 1.55 0.26 -0.57", "C3 -0.89 1.58 -0.40", "C4 2.61 -0.71 -0.47", "C5 3.72 -0.17 0.41", "H -1.94 1.52 -0.11", "H -0.44 2.43 0.12", "H -0.86 1.79 -1.47", "C 0.09 -0.32 1.83", "H 0.53 0.53 2.36", "H 0.68 -1.20 2.06", "H -0.91 -0.49 2.24", "C -0.74 -1.45 -0.89", "H -0.77 -1.27 -1.96", "H -0.19 -2.38 -0.71", "H -1.77 -1.61 -0.56", "H 4.09 0.78 0.02", "H 3.37 -0.01 1.43", "H 4.55 -0.88 0.43", "H 2.98 -0.91 -1.48", "H 2.22 -1.65 -0.07", "H 1.72 1.23 -1.85", "H 5.24 0.85 -2.21", "O 1.80 1.75 -2.69", "H -3.70 -2.33 -2.20", "O 2.47 -0.46 -4.09", "O -0.24 -4.60 -2.28", "O -1.24 -3.00 -4.05", "O -2.37 0.32 -3.60", "O 5.41 1.80 -2.22", "O -3.99 -1.41 -2.29", "O -1.21 2.67 -4.16", "O 5.60 -1.55 -2.59", "H -0.86 4.71 -2.27", "O 1.34 -2.83 -3.60", "O 0.13 0.48 -4.41", "Si -1.34 1.11 -4.58", "Si 0.09 -3.86 -3.70", "Si 2.38 -2.01 -4.53", "O -1.77 4.76 -2.61", "H 6.51 -1.51 -2.26", "O 3.85 -2.61 -4.29", "Si -3.65 -0.67 -3.70", "Si 1.65 0.94 -4.08", "H 0.06 -5.52 -2.20"]}, "run_times": ["the ground state of a slab in VASP, in PBEsol and then r²SCAN and then HSE06, with its answer to a field (133 atoms): 1,819 s on 16 vCPUs (AMD EPYC).", "a core hole of a slab in VASP, in PBEsol and then r²SCAN and then HSE06, 5 runs (133 atoms): 592 to 978 s each on 16 vCPUs (AMD EPYC, Intel Xeon)."]}